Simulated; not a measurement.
{"formula": "Zr2CoCuSn2", "space_group": "P3m1", "property": "orbital make-up of the electronic states", "method": {"name": "r²SCAN, with Löwdin's projections of the states", "program": "our DFT code", "known_error": "In our tests on 61 crystals, our DFT code and VASP agreed within 0.05 eV on a centre and 1 point on a share nine times in ten, but another choice of orbitals often changes a share by 10 to 60% of itself, and typically moves a centre by 0.1 eV, or by 0.3 for an early metal's d and 0.7 for a metal's p."}, "notes": ["Our DFT code projects the states on free atoms' orbitals, made orthogonal by Löwdin's method, and our own script averages over energy, so counts and shares are approximate.", "A shell's centre is the mean energy of the middle 80% of its filled states, over all its element's atoms, and its marks are the means around their 10% and 90% points. Its count includes its share of the bonds, so a formally empty shell has one too.", "Energies are from the Fermi level, and states are counted down to −12 eV, or −17 for Zr 4d, Sn 5s and Sn 5p. A shell may have gaps between its marks, so its centre is a mean and needn't be a level. Weight in a distant band can pull a mark far out, and the centre too.", "Densities of states are of both spins, and are converged to about 5%, except beside narrow peaks and in dips. Those at the Fermi level are averaged over about 0.1 eV, so beside a steep edge they take in its tail.", "The rest of the states lies in shells that aren't named, such as most elements' outer s, or in no orbital, as between the atoms. Most metals' empty p shells aren't projected on, so their neighbours' counts and shares take in part of that weight.", "These states are calculated without spin–orbit coupling, which would split Sn 5p."], "caution": "The crystal's structure or ground state is in some doubt; see the notes after the results.", "structure": {"cell": {"a": 4.346, "c": 6.851}, "sites": [["Zr", "1a", 0, 0, 0], ["Zr", "1a", 0, 0, 0.481], ["Co", "1b", "1/3", "2/3", 0.1387], ["Cu", "1c", "2/3", "1/3", 0.6469], ["Sn", "1b", "1/3", "2/3", 0.7521], ["Sn", "1c", "2/3", "1/3", 0.2431]], "relaxed_in": "r²SCAN", "starting_structure": "a calculated one from the Materials Project"}, "values": {"filled_shells": {"Zr 4d": {"electrons_per_atom": 3.2, "centre_eV": -2.48, "lower_mark_eV": -6.0, "upper_mark_eV": -0.9}, "Co 3d": {"electrons_per_atom": 7.9, "centre_eV": -1.9, "lower_mark_eV": -3.2, "upper_mark_eV": -0.9}, "Cu 3d": {"electrons_per_atom": 9.7, "centre_eV": -3.95, "lower_mark_eV": -4.6, "upper_mark_eV": -2.9}, "Sn 5s": {"electrons_per_atom": 1.3, "centre_eV": -8.49, "lower_mark_eV": -9.6, "upper_mark_eV": -5.2}, "Sn 5p": {"electrons_per_atom": 3.2, "centre_eV": -3.32, "lower_mark_eV": -5.4, "upper_mark_eV": -1.3}}, "states_at_the_fermi_level_per_eV_per_atom": 0.077, "mean_states_per_eV_per_atom_in_ranges_from_the_fermi_level": {"−1.5 to 0 eV": 0.63, "−0.3 to 0 eV": 0.045, "0 to 0.3 eV": 0.4, "0 to 1.5 eV": 0.68}, "shares_at_the_fermi_level_percent": {"Zr 4d": 49, "Co 3d": 33, "Sn 5p": 11, "Cu 3d": 3, "the rest": 4}, "states_at_the_fermi_level_per_eV_per_atom_of_its_element": {"Zr 4d": 0.11, "Co 3d": 0.15, "Cu 3d": 0.013, "Sn 5s": 0.001, "Sn 5p": 0.024}}, "ground_state": {"method": "r²SCAN", "program": "our DFT code", "energy_above_hull_meV_per_atom": 0, "magnetic_order": "antiferromagnetic"}, "notes_on_the_results": {"notes": ["Within 1.5 eV of the Fermi level the density of states, per eV and atom and averaged over about 0.1 eV, is highest (1.29) at the lower end of that range. Within 1.5 eV of the Fermi level it is lowest (0.042) at −0.10 eV.", "The remaining notes are on the crystal's structure and ground state.", "Only some starts reach its moments, and DFT often gives such a metal moments that the real one lacks, so this one's may not be real.", "A further run with spin–orbit coupling ended with markedly other moments than the ground state's, which may or may not be the coupling's doing."]}, "run_times": {"this_property": ["Our DFT code, r²SCAN single point with density of states, 2 runs (12 atoms, 200 k-points, 1,350-point k-mesh for the density of states, spin-polarised): 2.1 to 2.8 min each on 16 vCPUs (AMD EPYC)."]}}